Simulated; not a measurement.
{"formula": "ZrF4", "space_group": "I4_1/amd", "property": "electric field gradients and quadrupole couplings", "method": {"name": "r²SCAN", "program": "dft", "known_error": "In our tests on 74 crystals, 83 quadrupole couplings of various elements lay typically 10% from the measured ones, and within 25% four times in five, though small ones can be far off."}, "notes": ["The gradients are for atoms at rest. Vzz is the tensor's principal value of largest size. A coupling is the size of eQVzz/h, for the isotope's tabulated quadrupole moment Q (Stone, IAEA, INDC(NDS)-0833, 2021).", "The remaining notes are on the crystal's structure and ground state.", "The gap of a halide in r²SCAN is typically 25 to 35% too narrow, by our tests."], "structure": {"origin_choice": 2, "cell": {"a": 6.532, "c": 5.676}, "sites": [["Zr", "4a", 0, 0.75, 0.125], ["F", "16h", 0, 0.0603, 0.1921]], "relaxed_in": "r²SCAN", "starting_structure": "a calculated one from the Alexandria database"}, "values": {"sites": {"Zr": {"Vzz_1e21_V_per_m2": 6.74, "asymmetry": 0.0, "Vzz_axis": "along c", "isotope": "91Zr", "quadrupole_coupling_size_MHz": 28.7, "highest_NQR_line_MHz": 8.6}, "F": {"Vzz_1e21_V_per_m2": 6.37, "asymmetry": 0.14}}}, "ground_state": {"method": "r²SCAN", "program": "dft", "energy_above_hull_meV_per_atom": 49, "magnetic_order": "none"}, "notes_on_the_results": {"notes": ["The remaining notes are on the crystal's structure and ground state.", "The crystal lies 49 meV per atom above another structure of this formula, a measured one (COD 2019609) in space group P2_1/c."]}, "run_times": {"this_property": ["r²SCAN single point with electric field gradients (10 atoms, 7×7×7 k-mesh): 7 s on 4 vCPUs (Intel Xeon)."]}}